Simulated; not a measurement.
{"formula": "La2RhPt4Ga3", "space_group": "P-4m2", "property": "Bader charges", "method": {"name": "r²SCAN, with Bader's analysis of the density", "program": "our DFT code", "known_error": "In our tests on over 100 crystals, our DFT code's and VASP's mean charges of an element differed by 0.01 e in the median, and by about 0.3 e at most, in perchlorates, where our DFT code's match a calculation with all the electrons."}, "notes": ["Sites are numbered by element in the order of the structure's list, and are given only where an element's atoms differ by 0.05 e or more.", "A Bader charge is not an oxidation state: in a salt it's usually smaller, and in an alloy it also counts how the atoms share the space.", "Our own script averages the atoms' charges, and gives any maximum of the density on a bond between two like atoms of a non-metal or metalloid to those atoms.", "Electrons between the atoms, as in an electride, count as an atom's unless the density has a maximum there.", "The values leave out spin–orbit coupling."], "values": {"mean_charges_e": {"La": 1.65, "Rh": -0.34, "Pt": -1.08, "Ga": 0.46}, "charges_of_unlike_sites_e": {"Pt1": -0.91, "Pt2": -0.89, "Pt3": -1.26}, "mean_basin_volumes_Å3": {"La": 20.6, "Rh": 18.7, "Pt": 22.7, "Ga": 13.8}}, "structure": {"cell": {"a": 4.133, "c": 11.251}, "sites": [["La", "2g", 0, 0.5, 0.2422], ["Rh", "1a", 0, 0, 0], ["Pt", "1c", 0.5, 0.5, 0.5], ["Pt", "1d", 0, 0, 0.5], ["Pt", "2g", 0, 0.5, 0.85], ["Ga", "1b", 0.5, 0.5, 0], ["Ga", "2g", 0, 0.5, 0.6288]], "relaxed_in": "r²SCAN", "starting_structure": "a calculated one from the Alexandria database"}, "ground_state": {"method": "r²SCAN", "program": "our DFT code", "energy_above_hull_meV_per_atom": 81, "magnetic_order": "none"}, "run_times": {"this_property": ["Our DFT code, r²SCAN single point with Bader charges (10 atoms, 432 k-points): 36 s on 4 vCPUs (Intel Xeon)."]}}